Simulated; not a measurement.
{"material": "amorphous SiO₂/largely crystalline HfO₂ with an oxide layer of Na", "family": "dipole layers between amorphous silica and largely crystalline hafnia", "design": {"dopant": "Na", "codopant": null, "share": 50}, "added_cations_1e14_per_cm2": {"Na": 7.26}, "method": "Learned potentials made this structure. NEP89 quenched the two films, and PET-MAD relaxed them, and then, with every mass set to 25 u, melted the middle of the stack at 5000 K, held it at 3200 K for 4.5 ps, cooled it to 1400 K in 9 ps and then to 100 K, and relaxed it. r²SCAN at 500 eV (PAW, Γ point, dipole correction) then relaxed it for up to 12 steps, towards 0.12 eV/Å. Atoms tagged 0 stayed where the potentials put them, and those tagged 2 moved as one body. The undoped stacks' and crystalline oxides' values were calculated beforehand in the DFT code, with the same PAW files. A threshold shift is the vacuum step of a blank, which is the same stack with a layer of HfO₂, less this stack's.", "check_against_measurements": "This method missed its check: for six elements, differences between mean shifts were 0.32 V off, where 0.25 was allowed and predicting no change gives 0.44. That supports a large change's direction, and not its size. The other quantities are unchecked. No measured shift was compared for Na.", "limits": "There is no silicon channel, gate metal or fixed charge, and the layer was put at the interface by hand. The potentials have no explicit long-range electrostatics. PET-MAD's energies favour large dipoles more than r²SCAN's do, so it probably exaggerates differences between layers. The slab's free faces can set its gap. The melt's height is fixed by an assumed volume for each oxide, which the added thickness mostly repeats.", "note": "This is one small glass. Its step scatters from glass to glass by 0.6 to 1.2 V, depending on the layer, so only the mean of many is a prediction. A state's shares are as the DFT code divides it among the atoms, and another division would give other shares.", "zero_of_the_shifts": "The blank only adds HfO₂ to HfO₂, which should shift nothing, yet its vacuum step lies 0.26 ± 0.05 V from that of the stack with no layer, for an unknown cause. So the zero of these shifts is unsure by about that much, and those from the blank were mostly more negative than the measured ones.", "threshold_shift_of_all_cells_V": {"mean": -1.595, "standard_error": 0.097, "cells": 127, "mean_from_the_stack_with_no_layer": -1.33}, "r2SCAN": {"vacuum_step_hafnia_less_silica_eV": -1.03, "slab_gap_eV": 3.784, "highest_filled_state_shares": {"O": 0.95, "Si": 0.0, "Hf": 0.04, "Na": 0.01}, "lowest_empty_state_shares": {"O": 0.39, "Si": 0.0, "Hf": 0.61, "Na": 0.0}, "threshold_shift_V": -0.025, "largest_force_left_eV_per_angstrom": 0.411, "dopants": {"Na": {"effective_coordination_number": 3.83, "oxygen_bond_angstrom": 2.357, "share_of_its_oxygens_on_Si": 0.48, "share_of_its_oxygens_on_Hf": 0.57}}, "Si_O_Si_bridges": 46, "oxygens_on_one_Si": 4, "O_O_bonds": 0}, "structure_from_the_learned_potentials": {"cell_angstrom": [10.5, 10.5, 28.0], "elements": "O Si O O O Si Si Si Si O O Si O O Si O O Si O O O Si O O O O O Si Si Si O O O O O Si O Si O Si O O O Si Si O O O Si Si O O Si O Si O O O O O O Si O O Si O O O O O O Si Hf O O Hf O Hf O Hf O O Hf O Hf O O O O O Hf Hf Hf O O Hf O O O Hf O Hf O Hf O O O O Hf Hf Hf Hf O Hf O O O Hf O O O O O Hf O Hf O O O O Hf O O O O Hf O O O O O Hf O O Na O O Na Na Na Na Na O Na O Na", "tags": "000101101000011110101101111000110100010111000001100111101000011001010111222211211122221111112221221122221111221112222112212122111112211121222211111111111111", "positions_angstrom": [[9.705, 2.914, 5.221], [5.353, 4.503, 6.631], [2.316, 9.972, 5.745], [6.093, 3.672, 10.586], [0.91, 6.389, 7.561], [9.095, 6.405, 11.956], [6.644, 9.668, 10.964], [0.956, 6.766, 5.962], [1.545, 7.194, 11.581], [6.154, 0.969, 7.827], [7.594, 1.298, 5.659], [10.492, 2.656, 8.371], [0.578, 3.699, 7.275], [7.436, 8.702, 9.948], [4.848, 2.616, 11.038], [1.497, 7.273, 9.961], [1.741, 10.097, 10.299], [9.18, 1.547, 5.997], [5.411, 10.128, 10.036], [6.654, 5.392, 6.252], [0.972, 3.886, 11.717], [1.518, 10.086, 11.924], [1.204, 1.643, 8.749], [10.358, 10.142, 12.205], [5.617, 6.653, 13.645], [7.752, 0.246, 11.468], [9.001, 4.731, 11.997], [7.882, 5.614, 7.258], [3.874, 9.891, 6.282], [2.011, 6.292, 8.747], [0.127, 6.792, 12.309], [6.384, 6.227, 9.916], [5.508, 2.968, 6.114], [2.51, 5.927, 11.924], [10.183, 0.298, 5.648], [0.75, 9.684, 6.211], [4.953, 0.424, 5.579], [7.645, 7.198, 9.518], [9.308, 1.839, 7.596], [2.342, 4.526, 11.084], [9.777, 0.327, 9.804], [3.6, 3.628, 11.392], [0.666, 5.363, 5.139], [6.073, 1.426, 6.261], [3.725, 6.947, 6.444], [9.153, 5.271, 6.413], [5.13, 4.514, 8.252], [2.183, 4.854, 9.492], [9.935, 3.551, 11.287], [10.303, 4.247, 5.954], [4.221, 5.457, 5.987], [9.919, 3.445, 9.673], [0.771, 0.131, 9.152], [5.244, 1.897, 12.372], [6.299, 4.685, 9.362], [3.804, 10.355, 7.846], [9.472, 2.118, 11.875], [2.442, 7.147, 5.508], [4.506, 8.368, 6.207], [0.769, 9.697, 7.844], [0.193, 8.203, 5.745], [6.535, 7.912, 13.514], [6.092, 8.953, 12.305], [7.91, 7.113, 7.908], [4.909, 0.551, 8.796], [2.019, 8.546, 12.296], [7.689, 4.542, 8.479], [4.41, 1.861, 9.636], [3.37, 6.848, 8.041], [2.247, 0.689, 12.727], [8.926, 6.713, 10.379], [9.327, 0.563, 11.348], [1.011, 6.42, 22.423], [1.002, 2.418, 20.855], [1.011, 4.943, 21.039], [4.509, 1.166, 22.435], [10.003, 1.102, 18.573], [3.042, 9.952, 17.254], [2.76, 5.269, 22.855], [1.006, 2.47, 18.775], [6.261, 3.075, 18.934], [9.695, 0.408, 15.65], [6.258, 3.829, 21.329], [6.261, 0.018, 22.861], [1.007, 1.163, 22.434], [8.007, 10.196, 21.04], [4.334, 3.202, 17.066], [4.751, 5.752, 17.208], [9.955, 5.448, 15.418], [9.972, 6.374, 18.436], [6.28, 4.374, 17.014], [4.348, 2.106, 18.692], [8.009, 6.419, 22.425], [4.505, 7.667, 20.847], [1.009, 10.198, 21.033], [9.638, 4.818, 17.14], [2.758, 2.46, 22.809], [8.004, 2.419, 20.849], [2.478, 1.13, 18.34], [9.595, 10.046, 17.308], [6.261, 7.709, 22.803], [8.008, 1.168, 22.433], [4.51, 10.194, 21.046], [2.759, 3.828, 21.333], [9.715, 3.57, 19.242], [0.994, 3.753, 17.241], [2.842, 8.766, 19.223], [7.617, 0.526, 17.621], [6.258, 9.081, 21.331], [9.758, 9.084, 21.319], [6.325, 9.498, 17.024], [2.911, 4.706, 17.117], [3.113, 10.498, 15.481], [4.509, 6.414, 22.43], [2.752, 7.712, 22.8], [9.751, 2.464, 22.811], [8.004, 7.669, 20.84], [1.019, 7.721, 18.751], [2.52, 6.374, 18.295], [9.76, 5.274, 22.853], [4.508, 4.943, 21.04], [8.245, 3.259, 17.084], [9.759, 7.714, 22.79], [4.573, 7.202, 18.707], [4.505, 2.415, 20.85], [2.757, 9.08, 21.325], [6.334, 3.842, 15.211], [2.802, 3.545, 19.228], [6.256, 6.226, 19.244], [8.163, 8.513, 17.129], [7.96, 7.221, 18.743], [9.76, 0.02, 22.851], [6.259, 5.268, 22.853], [9.727, 8.8, 19.251], [8.069, 7.19, 12.96], [8.174, 2.153, 18.717], [2.754, 0.017, 22.854], [4.516, 8.428, 17.034], [8.008, 4.946, 21.038], [1.011, 7.668, 20.836], [6.256, 2.46, 22.804], [9.757, 3.831, 21.334], [6.291, 8.72, 18.957], [4.928, 0.417, 17.757], [4.273, 0.096, 13.399], [7.76, 5.815, 17.194], [2.815, 4.989, 15.266], [1.12, 0.663, 14.627], [8.587, 7.196, 15.318], [8.064, 2.001, 15.152], [6.594, 4.696, 13.122], [4.27, 3.194, 14.358], [1.024, 9.1, 17.252], [4.117, 6.885, 15.162], [6.646, 8.795, 14.91], [1.058, 5.189, 13.977]]}, "structure_after_r2SCAN": {"cell_angstrom": [10.5, 10.5, 28.0], "elements": "O Si O O O Si Si Si Si O O Si O O Si O O Si O O O Si O O O O O Si Si Si O O O O O Si O Si O Si O O O Si Si O O O Si Si O O Si O Si O O O O O O Si O O Si O O O O O O Si Hf O O Hf O Hf O Hf O O Hf O Hf O O O O O Hf Hf Hf O O Hf O O O Hf O Hf O Hf O O O O Hf Hf Hf Hf O Hf O O O Hf O O O O O Hf O Hf O O O O Hf O O O O Hf O O O O O Hf O O Na O O Na Na Na Na Na O Na O Na", "tags": "000101101000011110101101111000110100010111000001100111101000011001010111222211211122221111112221221122221111221112222112212122111112211121222211111111111111", "positions_angstrom": [[9.705, 2.914, 5.221], [5.353, 4.503, 6.631], [2.316, 9.972, 5.745], [6.091, 3.61, 10.516], [0.91, 6.389, 7.561], [9.22, 6.328, 11.841], [6.662, 9.564, 10.966], [0.956, 6.766, 5.962], [1.641, 7.139, 11.57], [6.154, 0.969, 7.827], [7.594, 1.298, 5.659], [10.492, 2.656, 8.371], [0.578, 3.699, 7.275], [7.485, 8.692, 9.896], [4.847, 2.533, 10.914], [1.538, 7.27, 9.959], [1.81, 10.166, 10.312], [9.18, 1.547, 5.997], [5.465, 10.142, 10.042], [6.654, 5.392, 6.252], [1.022, 3.798, 11.658], [1.626, 10.079, 11.942], [1.204, 1.643, 8.749], [10.48, 10.163, 12.225], [6.068, 6.092, 13.454], [7.821, 0.038, 11.609], [9.046, 4.676, 11.926], [7.882, 5.614, 7.258], [3.874, 9.891, 6.282], [2.011, 6.292, 8.747], [0.24, 6.669, 12.254], [6.432, 6.212, 9.942], [5.508, 2.968, 6.114], [2.618, 5.863, 11.891], [10.183, 0.298, 5.648], [0.75, 9.684, 6.211], [4.953, 0.424, 5.579], [7.692, 7.178, 9.509], [9.308, 1.839, 7.596], [2.391, 4.465, 11.049], [9.795, 0.25, 9.818], [3.623, 3.53, 11.361], [0.666, 5.363, 5.139], [6.073, 1.426, 6.261], [3.725, 6.947, 6.444], [9.153, 5.271, 6.413], [5.13, 4.514, 8.252], [2.203, 4.841, 9.471], [9.97, 3.479, 11.268], [10.303, 4.247, 5.954], [4.221, 5.457, 5.987], [9.914, 3.435, 9.658], [0.797, 0.125, 9.161], [5.361, 1.688, 12.117], [6.307, 4.687, 9.353], [3.804, 10.355, 7.846], [9.443, 2.057, 11.821], [2.442, 7.147, 5.508], [4.506, 8.368, 6.207], [0.769, 9.697, 7.844], [0.193, 8.203, 5.745], [6.694, 7.524, 13.318], [6.098, 8.613, 12.171], [7.91, 7.113, 7.908], [4.909, 0.551, 8.796], [2.116, 8.511, 12.236], [7.689, 4.542, 8.479], [4.329, 1.86, 9.524], [3.37, 6.848, 8.041], [2.449, 0.55, 12.847], [9.023, 6.671, 10.281], [9.366, 0.475, 11.367], [1.055, 4.855, 22.005], [1.047, 0.853, 20.437], [1.055, 3.378, 20.621], [4.553, -0.399, 22.018], [10.054, -0.394, 18.138], [3.028, 8.472, 16.87], [2.805, 3.704, 22.437], [1.032, 0.98, 18.351], [6.29, 1.604, 18.571], [9.831, -1.0, 15.304], [6.303, 2.264, 20.911], [6.305, -1.547, 22.444], [1.052, -0.402, 22.017], [8.051, 8.632, 20.623], [4.354, 1.78, 16.634], [4.736, 4.337, 16.836], [9.88, 4.025, 14.928], [10.06, 4.855, 17.94], [6.283, 3.01, 16.708], [4.362, 0.685, 18.276], [8.054, 4.854, 22.008], [4.55, 6.102, 20.43], [1.053, 8.633, 20.616], [9.658, 3.317, 16.629], [2.802, 0.895, 22.392], [8.049, 0.854, 20.432], [2.501, -0.343, 17.935], [9.636, 8.536, 16.873], [6.306, 6.144, 22.385], [8.053, -0.397, 22.016], [4.554, 8.629, 20.628], [2.803, 2.262, 20.916], [9.762, 2.079, 18.806], [1.034, 2.214, 16.742], [2.89, 7.257, 18.81], [7.692, -0.932, 17.284], [6.303, 7.516, 20.913], [9.802, 7.519, 20.902], [6.328, 8.17, 16.73], [2.919, 3.29, 16.704], [2.97, 9.109, 15.144], [4.554, 4.849, 22.012], [2.797, 6.147, 22.382], [9.796, 0.898, 22.394], [8.049, 6.104, 20.423], [1.042, 6.195, 18.344], [2.542, 4.873, 17.942], [9.804, 3.709, 22.435], [4.553, 3.378, 20.622], [8.224, 1.776, 16.628], [9.804, 6.149, 22.372], [4.607, 5.766, 18.302], [4.55, 0.85, 20.432], [2.802, 7.515, 20.908], [6.256, 2.915, 14.846], [2.817, 2.066, 18.808], [6.306, 4.734, 18.762], [8.108, 7.034, 16.645], [8.023, 5.766, 18.299], [9.805, -1.546, 22.433], [6.304, 3.703, 22.436], [9.726, 7.253, 18.82], [8.268, 7.173, 12.822], [8.231, 0.706, 18.296], [2.799, -1.548, 22.436], [4.571, 7.005, 16.618], [8.053, 3.381, 20.62], [1.056, 6.103, 20.419], [6.3, 0.895, 22.386], [9.802, 2.266, 20.916], [6.327, 7.243, 18.637], [4.924, -1.01, 17.404], [4.163, -0.926, 13.311], [7.838, 4.345, 16.816], [2.79, 3.81, 14.905], [1.219, 0.048, 14.79], [8.037, 5.365, 14.797], [7.967, 0.204, 14.8], [6.732, 3.644, 12.816], [4.087, 2.137, 13.898], [1.054, 7.577, 16.86], [4.439, 5.412, 14.761], [6.606, 8.412, 14.685], [1.105, 4.762, 13.884]]}, "run_times": ["melt and quench of 2 cells with the learned potential PET-MAD, 64 runs (156 atoms): 2,113 to 5,849 s each on 4 vCPUs (AMD EPYC, Intel Xeon).", "r²SCAN relaxation, 127 runs (156 atoms): 108 to 734 s each on 16 vCPUs (AMD EPYC, Intel Xeon).", "HSE06 single point, 4 runs (156 atoms): 373 to 751 s each on 16 vCPUs (AMD EPYC, Intel Xeon)."]}